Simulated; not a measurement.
{"formula": "Y3Ag4", "space_group": "I4/mmm", "property": "Bader charges", "method": {"name": "r²SCAN, with Bader's analysis of the density", "program": "our DFT code", "known_error": "In our tests on over 100 crystals, our DFT code's and VASP's mean charges of an element differed by 0.01 e in the median, and by about 0.3 e at most, in perchlorates, where our DFT code's match a calculation with all the electrons."}, "notes": ["Sites are numbered by element in the order of the structure's list, and are given only where an element's atoms differ by 0.05 e or more.", "A Bader charge is not an oxidation state: in a salt it's usually smaller, and in an alloy it also counts how the atoms share the space.", "Our own script averages the atoms' charges, and gives any maximum of the density on a bond between two like atoms of a non-metal or metalloid to those atoms.", "Electrons between the atoms, as in an electride, count as an atom's unless the density has a maximum there.", "The remaining notes are on the crystal's structure and ground state.", "r²SCAN can give a metal moments that are too large, or that the real one lacks, and can choose the wrong order."], "caution": "The crystal's structure or ground state is in some doubt; see the notes after the results.", "values": {"mean_charges_e": {"Y": 1.34, "Ag": -0.95}, "charges_of_unlike_sites_e": {"Y1": 1.67, "Y2": 1.18, "Ag1": -1.08, "Ag2": -0.83}, "mean_basin_volumes_Å3": {"Y": 19.0, "Ag": 25.5}, "electrons_outside_the_atoms_per_formula_unit": 0.21}, "structure": {"cell": {"a": 3.733, "c": 23.147}, "sites": [["Y", "2a", 0, 0, 0], ["Y", "4e", 0, 0, 0.301], ["Ag", "4e", 0, 0, 0.1317], ["Ag", "4e", 0, 0, 0.4326]], "relaxed_in": "r²SCAN", "starting_structure": "a calculated one from the Alexandria database"}, "ground_state": {"method": "r²SCAN", "program": "our DFT code", "energy_above_hull_meV_per_atom": 56, "magnetic_order": "antiferromagnetic", "kind_of_order_is_decided_in_this_method": false}, "notes_on_the_results": {"notes": ["The density has maxima away from the nuclei, whose 0.21 electrons per formula unit belong to no atom.", "The remaining notes are on the crystal's structure and ground state.", "The magnetic order is undecided, since the lowest states are too close to rank with confidence."]}, "run_times": {"this_property": ["Our DFT code, r²SCAN single point with Bader charges (14 atoms, 392 k-points, spin-polarised): 47 s on 16 vCPUs (AMD EPYC)."]}}